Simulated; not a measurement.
{"formula": "Ir2B", "space_group": "Fdd2", "property": "Bader charges", "method": {"name": "r²SCAN, with Bader's analysis of the density", "program": "our DFT code", "known_error": "In our tests on over 100 crystals, our DFT code's and VASP's mean charges of an element differed by 0.01 e in the median, and by about 0.3 e at most, in perchlorates, where our DFT code's match a calculation with all the electrons."}, "notes": ["Sites are numbered by element in the order of the structure's list, and are given only where an element's atoms differ by 0.05 e or more.", "A Bader charge is not an oxidation state: in a salt it's usually smaller, and in an alloy it also counts how the atoms share the space.", "Our own script averages the atoms' charges, and gives any maximum of the density on a bond between two like atoms of a non-metal or metalloid to those atoms.", "Electrons between the atoms, as in an electride, count as an atom's unless the density has a maximum there.", "The values leave out spin–orbit coupling."], "caution": "The crystal's structure or ground state is in some doubt; see the notes after the results.", "structure": {"cell": {"a": 8.612, "b": 10.273, "c": 6.616}, "sites": [["Ir", "16b", 0.0158, 0.1307, 0], ["Ir", "16b", 0.0651, 0.1145, 0.5737], ["B", "16b", 0.0475, 0.2263, 0.2825]], "relaxed_in": "r²SCAN", "starting_structure": "a calculated one from the Alexandria database"}, "values": {"mean_charges_e": {"Ir": -0.14, "B": 0.28}, "charges_of_unlike_sites_e": {"Ir1": -0.21, "Ir2": -0.07}, "mean_basin_volumes_Å3": {"Ir": 15.4, "B": 5.8}}, "ground_state": {"method": "r²SCAN", "program": "our DFT code", "energy_above_hull_meV_per_atom": 86, "magnetic_order": "none"}, "notes_on_the_results": {"notes": ["The remaining notes are on the crystal's structure and ground state.", "The crystal lies 86 meV per atom above another structure of this formula, one from our own calculations in space group P2_1/m."]}, "run_times": {"this_property": ["Our DFT code, r²SCAN single point with Bader charges (12 atoms, 576 k-points): 71 s on 4 vCPUs (AMD EPYC)."]}}